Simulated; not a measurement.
{"formula": "Ba2CaTc2N6", "space_group": "C2/m", "property": "relaxed structure and formation energy", "method": {"name": "r²SCAN", "program": "dft", "known_error": "On compounds other than oxides and halides in our tests, it missed measured formation enthalpies by 0.06 eV per atom and volumes by 1.6% on average. Its competing phases and elements may have used any of our builds. Put on one zero, their energies agreed within 0.13 meV per atom in nine of ten, but about one magnetic run in fifty ended in another state."}, "notes": ["A learned potential took the relaxation's first steps, and DFT finished it. No distortion of lower symmetry was looked for, except any that an order of spins or orbitals brings, so the crystal may be unstable against one.", "The hull is built from a list of measured and predicted phases of these elements, in the same method. Most of those were relaxed by a learned potential and then loosely by DFT, which in a few left the potential's cell as it was.", "In our tests the cohesive energies of 22 transition metals missed by 0.4 eV per atom on average, and a compound carries its elements' errors in proportion.", "The density takes Tc's mass number as 98.", "A label such as N1 counts that element's sites, in the structure's order.", "The formation energy is relative to bcc Ba, fcc Ca, hcp Tc and N₂ molecules.", "Our list of phases has no other structure of this formula, so none was compared.", "Technetium has no stable isotope, so this crystal is radioactive.", "The gap in r²SCAN is typically 20 to 30% too narrow, by our tests."], "values": {"formation_energy_eV_per_atom": -0.759, "energy_above_hull_meV_per_atom": 0, "cohesive_energy_eV_per_atom": 5.07, "band_gap_eV": 1.82, "gap_is_direct": false, "least_direct_gap_eV": 1.97, "density_g_per_cm3": 4.92, "volume_Å3_per_atom": 18.25, "magnetic_order": "none", "dimensions_of_bonding": 3, "is_polar": false, "nearest_neighbours_Å": {"Tc–N": 1.75, "Ca–N": 2.42, "Ba–N": 2.87}, "neighbours": {"Ba": "9 N at 2.87 to 3.31 Å", "Ca": "6 N (4 at 2.42 and 2 at 2.52 Å) [CaN₆ octahedron, angles 83 to 97°]", "Tc": "3 N (1 at 1.75 and 2 at 1.76 Å) and 1 Tc at 2.63 Å [TcN₃, with angles of 112 and 116°]", "N1": "1 Tc at 1.75 Å, 1 Ca at 2.52 Å and 3 Ba (1 at 2.90 and 2 at 3.25 Å)", "N2": "1 Tc at 1.76 Å, 1 Ca at 2.42 Å and 3 Ba (1 at 2.87, 1 at 3.00 and 1 at 3.31 Å)"}, "shortest_distances_of_other_pairs_Å": {"Ba–Tc": 3.44, "Ca–Tc": 3.86, "Ba–Ba": 3.89, "Ba–Ca": 3.89}, "lowest_mixture_of_other_formulas": [{"formula": "Ba3CaTc2N6", "space_group": "P-3m1", "share_of_atoms": 0.545, "formation_energy_eV_per_atom": -0.878, "structure_is_from": "Alexandria"}, {"formula": "Ba2Tc2N5", "space_group": "P1", "share_of_atoms": 0.204, "formation_energy_eV_per_atom": -0.618, "structure_is_from": "Alexandria"}, {"formula": "CaTcN2", "space_group": "Pnma", "share_of_atoms": 0.182, "formation_energy_eV_per_atom": -0.738, "structure_is_from": "Alexandria"}, {"formula": "N2", "space_group": "Pa-3", "share_of_atoms": 0.068, "formation_energy_eV_per_atom": -0.016, "structure_is_from": "the Materials Project"}], "energy_above_that_mixture_meV_per_atom": -18}, "structure": {"cell": {"a": 10.717, "b": 6.135, "c": 7.19, "beta": 121.87}, "sites": [["Ba", "4i", 0.2125, 0, 0.6974], ["Ca", "2a", 0, 0, 0], ["Tc", "4i", 0.4639, 0, 0.2947], ["N", "4i", 0.2711, 0, 0.1402], ["N", "8j", 0.0505, 0.2617, 0.2827]], "relaxed_in": "r²SCAN", "before_relaxation": {"source": "a calculated one from the Alexandria database", "space_group": "C2/m", "cell": {"a": 10.824, "b": 6.184, "c": 7.274, "beta": 121.83}, "sites": [["Ba", "4i", 0.2138, 0, 0.6993], ["Ca", "2a", 0, 0, 0], ["Tc", "4i", 0.4645, 0, 0.2956], ["N", "4i", 0.2713, 0, 0.1401], ["N", "8j", 0.0508, 0.261, 0.2812]]}}, "notes_on_the_results": {"notes": ["Through its 9 N, Ba shares faces with 1 Ba and 1 Ca, edges with 4 Ba, 3 Ca and 3 Tc, and corners with 6 Ba and 3 Tc. Through its 6 N, Ca shares faces with 2 Ba, edges with 6 Ba, and corners with 6 Tc. Through its 3 N, Tc shares edges with 3 Ba, and corners with 3 Ba and 3 Ca.", "No moments survive from a start with parallel spins.", "The band gap is indirect, from a point near k = (0.25, 0, 0) to a point near k = (0, 0.56, 0). The least direct gap lies at the zone-boundary point k = (0.5, 0.5, 0). Here k is in the reciprocal axes of the conventional cell."]}, "run_times": {"relaxation_and_ground_state": ["The learned potential PET-MAD, first guess at the structure, which DFT may not use (11 atoms): 12 s on 4 vCPUs (Intel Xeon).", "r²SCAN single point, 2 runs (11 atoms): 8 s (48 k-points, spin-polarised) and 13 s (192 k-points) on 4 vCPUs (Intel Xeon).", "r²SCAN relaxation (11 atoms, 48 k-points, 8 steps): 20 s on 4 vCPUs (Intel Xeon).", "r²SCAN single point with band energies (11 atoms, 48 k-points, bands at 107 k-points): 7 s on 16 vCPUs (Intel Xeon).", "r²SCAN single point with band energies (11 atoms, 48 k-points, bands at 55 k-points): 15 s on 4 vCPUs (Intel Xeon).", "Together these used 6.4 vCPU-minutes."]}}